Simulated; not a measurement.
{"step": "N2H4* → NH2NH* + H*", "covered_by": "NH*, 10 in the cell, or 9.4 a nm²", "face": "Rh(211)", "about": "Part of a network of reactions for the thermal atomic layer deposition of Rh on itself. The slab was cut from the crystal at rev-vdW-DF2's lattice (a = 3.811 Å), and is 8.4 Å thick, with its lowest 50% of atoms held. It has (111) terraces three atoms wide, between (100) steps. In rev-vdW-DF2's tests of this slab with Cl, CO and an adatom, a finer k-mesh than the energies' moved an energy of adsorption by up to 0.02 eV (1.3%), a wider cell (where the site was the same) by 0.006 eV (0.4%), and more held layers by 0.03 eV (1.7%), where the percentages are of those energies' mean size. The clean slab has no moment in rev-vdW-DF2, but r²SCAN+rVV10 has a magnetic state that is 2 meV an atom lower, which isn't used.", "method": "Plane-wave PAW DFT in our DFT code. rev-vdW-DF2 made the structures and vibrations, from starts that learned potentials proposed, and r²SCAN+rVV10, optB88-vdW and RPBE are single points on those structures. optB88-vdW is close kin to rev-vdW-DF2, so their agreement shows little. RPBE has no dispersion, so it binds large fragments too weakly, to the slab and to each other. A star marks what is adsorbed. Energies are electronic, with no zero-point energy unless they say so. PET-MAD ran with D3 dispersion. The slab is Rh72, with its lowest 36 atoms held, in a cell of 1.07 nm² by 25 Å, with a dipole correction. Its k-mesh is 2×2 shifted for structures and 3×3 for energies, which are extrapolated from a Gaussian smearing of 0.2 eV. Each energy had a search for lower electronic states. rev-vdW-DF2's also tested for a magnet, and the other methods have spin only where it found one. In a bond or a structure the slab's atoms are marked (s) and the layer's (l), and z is from the slab's highest atom under the layer alone. Atoms count as bonded within 1.22 times the sum of their covalent radii plus 0.1 Å, and hollows of different stacking aren't told apart. Wavenumbers are with the slab held still, so by the reduced mass the stretch of a bond to one of its atoms is too low, by up to about half where that atom is much the lighter. The layer is held still too, so the stretch of a heavy atom's bond to one of its light atoms can be several times too low. The layer's copies are spectators, and whatever the equation names is added to them. Every structure has that same count, which stay whole on the slab but are arranged anew, and its energy is taken against the layer alone, as its own search arranged it, which needn't be the lowest way. What is added can squeeze the spectators into the rest of a small cell, which can cost more than on a wide face at this coverage. Only a metal atom that is added, bare or in a complex, may bond to spectators, and not if one of its ligands is their like. Any other bond to one counts as another species, and so as another step. Whether such a layer would form, or last at a process's temperature, isn't tested here. Each reactant and product is at its lowest found, in a cell of its own with the whole layer.", "the_layer_alone_in_rev-vdW-DF2": {"copies_by_their_bonds": {"N to 3 Rh": 6, "N to 4 Rh": 2, "N to 2 Rh": 2}}, "search": "The learned potential PET-MAD began 18 scans and 40 guesses with the bonds half made, tried tops in 64 further arrangements of the spectators, and refined the lowest. DFT tried 4 of its lowest paths, and a lower one may exist. Moves between sites, of the spectators too, are taken to be faster than the step.", "known_errors": ["Against 15 barriers of small molecules on Ru, Rh, Ir and NiAl, derived from measurements (three are those of functionals that match molecular beams, one of them RPBE), the mean absolute error was 0.41 eV (46% of the mean size) in rev-vdW-DF2, 0.50 (55%) in r²SCAN+rVV10, 0.35 (39%) in optB88-vdW and 0.16 (18%) in RPBE. On average rev-vdW-DF2 put the 7 from the gas 0.56 eV (77%) too low, the 5 splittings on the surface 0.29 eV (31%) too low and the 3 recombinations 0.28 eV (22%) too high. In rev-vdW-DF2, 29 differences between them of over 0.2 eV (0.87 on average) were 58% off, and 86% had the right sign. So rev-vdW-DF2 missed our pass mark (0.2 eV and 25%, with differences under 50% off and 85% right in sign). RPBE met it. Trends between faces are barely tested. No measured case had a halogen, a precursor or a large ligand, or was on Mo or a silicide.", "That check is of clean faces. Among spectators only two values were checked, water's binding among O on Ru and CO's barrier to burning among O on Rh (with 0.44 of a layer, against the measured 0.5), and the mean absolute error was 0.18 eV (20% of the mean size) in rev-vdW-DF2, 0.33 (37%) in r²SCAN+rVV10, 0.18 (21%) in optB88-vdW and 0.27 (30%) in RPBE. These are too few for a pass.", "A lower arrangement may exist. A fragment that is no step's reactant has seldom had such a start.", "Of 161 random states and tops on covered faces, a search twice as long from another seed found one lower by over 0.1 eV for 29 (18%), by 1.12 eV at most, and only a higher one for 25. It found one for 1 of the 2 that had none.", "In 14 random cases with no spin in the narrower cells, VASP's r²SCAN+rVV10 gave the saddles' heights over their two ends within 0.008 eV of this program's on average (1.0% of their mean size), and 0.04 eV at worst."], "outcome": "The top is a saddle that was converged on DFT's forces, with a negative curvature along its mode. DFT relaxations from its two sides gave the structures before and after it. Those could stop at 0.05 eV/Å, so either may be a shelf and no true minimum.", "top_above_the_reactants_eV": {"covered": {"rev-vdW-DF2": 1.06, "r²SCAN+rVV10": 1.15, "optB88-vdW": 1.02, "RPBE": 1.2, "range": "0.18 eV, 16% of their mean size (0.13 eV without RPBE)"}, "clean": {"rev-vdW-DF2": 0.73, "r²SCAN+rVV10": 0.77, "optB88-vdW": 0.77, "RPBE": 0.85}}, "top_above_the_free_molecule_eV": {"covered": {"rev-vdW-DF2": 0.34, "r²SCAN+rVV10": 0.23, "optB88-vdW": 0.25, "RPBE": 1.17, "range": "0.94 eV, 189% of their mean size (0.11 eV without RPBE)", "signs": "agree"}, "clean": {"rev-vdW-DF2": -1.06, "r²SCAN+rVV10": -1.2, "optB88-vdW": -0.98, "RPBE": -0.08}}, "top_above_the_products_eV": {"covered": {"rev-vdW-DF2": 1.24, "r²SCAN+rVV10": 1.44, "optB88-vdW": 1.12, "RPBE": 1.09, "range": "0.35 eV, 29% of their mean size (0.32 eV without RPBE)"}, "clean": {"rev-vdW-DF2": 1.1, "r²SCAN+rVV10": 1.23, "optB88-vdW": 1.11, "RPBE": 1.07}}, "reaction_energy_eV": {"covered": {"rev-vdW-DF2": -0.18, "r²SCAN+rVV10": -0.29, "optB88-vdW": -0.1, "RPBE": 0.12, "range": "0.41 eV, 238% of their mean size (0.19 eV without RPBE)", "signs": "differ, but only by RPBE's"}, "clean": {"rev-vdW-DF2": -0.37, "r²SCAN+rVV10": -0.46, "optB88-vdW": -0.33, "RPBE": -0.22}}, "rise_of_the_top_from_the_clean_face_eV": {"rev-vdW-DF2": 1.4, "r²SCAN+rVV10": 1.44, "optB88-vdW": 1.23, "RPBE": 1.25, "range": "0.21 eV, 16% of their mean size (0.21 eV without RPBE)", "signs": "agree"}, "rates": {"about": "By transition-state theory, at kT/h over the highest in free energy of the top and the two sides, with no tunnelling, diffusion or count of equivalent paths. Where two fragments meet, a constant is per site, and is to be multiplied by both coverages. The adsorbate's atoms vibrate harmonically on a rigid slab, with imaginary modes and those under 50 cm⁻¹ raised to that, which understates the entropy of what is loosely bound. They leave out the layer's own vibrations and the entropy of its arrangements.", "°C": [200, 300, 400], "forward": {"rev-vdW-DF2_zero_point_change_to_the_top_eV": -0.18, "rev-vdW-DF2_prefactor_over_the_top_at_300_°C_per_s": "5.9e+11", "log10_rate_constant_per_s": {"rev-vdW-DF2": [2.4, 4.1, 5.2], "r²SCAN+rVV10": [1.4, 3.3, 4.6], "optB88-vdW": [2.9, 4.5, 5.6], "RPBE": [0.9, 2.8, 4.2], "range": [2.0, 1.7, 1.4], "range_without_RPBE": [1.5, 1.2, 1.0]}}, "backward": {"rev-vdW-DF2_zero_point_change_to_the_top_eV": -0.04, "rev-vdW-DF2_prefactor_over_the_top_at_300_°C_per_s": "3.4e+12", "log10_rate_constant_per_s": {"rev-vdW-DF2": [-0.3, 2.0, 3.6], "r²SCAN+rVV10": [-2.4, 0.2, 2.1], "optB88-vdW": [1.0, 3.0, 4.5], "RPBE": [1.3, 3.3, 4.7], "range": [3.7, 3.1, 2.6], "range_without_RPBE": [3.4, 2.8, 2.4]}}, "from_the_gas": {"about": "Of an ideal gas that is trapped at every collision, and then either leaves or takes this step, on 15 sites a nm². It assumes a free way to where the path begins, which may be a ready hole in the layer, so the real chance may be orders of magnitude lower.", "collisions_per_site_and_s_at_10_Pa": [14000.0, 13000.0, 12000.0], "log10_chance_per_collision_if_the_way_in_is_free": {"rev-vdW-DF2": [-7.0, -6.5, -6.1], "r²SCAN+rVV10": [-5.9, -5.5, -5.3], "optB88-vdW": [-6.0, -5.7, -5.4], "RPBE": [-15.8, -13.8, -12.3], "range": [9.9, 8.3, 7.0], "range_without_RPBE": [1.1, 1.0, 0.8]}}}, "in_rev-vdW-DF2": {"apart": {"N2H4*": "N to 1 Rh", "H*": "H to 2 Rh", "NH2NH*": "N to 2 Rh"}, "along_the_path": {"before": {"eV_against_the_top_on_the_structures_mesh": -1.0, "parting_N4–H6_Å": 1.04, "bonded": "N to 1 Rh"}, "top": {"eV_against_the_top_on_the_structures_mesh": 0.0, "parting_N4–H6_Å": 1.81, "bonded": "N to 1 Rh; H to 1 Rh"}, "after": {"eV_against_the_top_on_the_structures_mesh": -0.34, "parting_N4–H6_Å": 3.26, "bonded": "N to 1 Rh; H to 2 Rh"}}, "at_the_top": {"bonds_to_the_slab_Å": {"N4–Rh(s)": [2.06], "H6–Rh(s)": [1.65]}, "own_bonds_Å": {"N1–H2": 1.03, "N1–H3": 1.03, "N1–N4": 1.41, "N4–H5": 1.03}, "bader_charge_e": -0.09, "bader_charges_e": {"N1": -0.65, "H2": 0.33, "H3": 0.39, "N4": -0.56, "H5": 0.32, "H6": 0.09}, "work_function_eV": {"the_layer_alone": 3.76, "with_it": 3.69}, "wavenumbers_cm-1": "201i 153 154 256 367 446 580 714 796 843 1084 1185 1295 1422 1627 3220 3303 3323", "to_the_nearest_spectators_Å": ["H3–N(l) 2.14", "H6–N(l) 2.31", "H6–N(l) 2.49"], "structure_Å": "N1 0.00 0.00 2.69; H2 -0.68 -0.44 3.32; H3 0.57 -0.74 2.27; N4 -0.62 0.74 1.67; H5 -1.20 1.44 2.16; H6 0.48 1.67 0.58; Rh(s) -1.76 -0.09 0.16; Rh(s) 1.59 2.03 -0.58; N(l) 1.39 -2.45 1.25; N(l) 2.14 0.19 -0.03; N(l) 2.47 3.13 0.85"}}, "notes_on_the_results": {"doubts": ["The top, with the layer, moves an atom of the slab by about 0.76 Å, so it doesn't simply lie on the face as that was cut."]}, "run_times": ["a search for a fragment's layers with the learned potential PET-MAD (120 atoms): 2,578 s on 16 vCPUs (AMD EPYC).", "anneals by molecular dynamics, and relaxations with a learned potential, and not DFT (92 atoms): 80 s on one shared H100.", "relaxations with a learned potential, and not DFT (92 atoms): 1 s on one shared H100.", "rev-vdW-DF2 relaxation of a slab in our DFT code, 5 runs (92 atoms): 99 to 215 s each on 16 vCPUs (AMD EPYC, Intel Xeon).", "rev-vdW-DF2 single point on a slab in our DFT code, with a search for lower electronic states, 3 runs (92 to 98 atoms): 44 to 464 s each on 16 vCPUs (AMD EPYC, Intel Xeon).", "a search for a fragment's poses with the learned potential PET-MAD (78 atoms): 161 s on 16 vCPUs (AMD EPYC).", "a search for a step's saddles with the learned potential PET-MAD, 2 runs (78 to 98 atoms): 673 to 1,705 s each on 16 vCPUs (AMD EPYC).", "a search for a fragment's poses among spectators with the learned potential PET-MAD (98 atoms): 501 s on 16 vCPUs (AMD EPYC).", "rev-vdW-DF2 search for a saddle and its ends in our DFT code, with the learned potential PET-MAD choosing the steps, 2 runs (98 atoms): 909 to 1,259 s each on 16 vCPUs (AMD EPYC, Intel Xeon).", "r²SCAN+rVV10 single point on a slab in our DFT code, with a search for lower electronic states, 2 runs (92 to 98 atoms): 275 to 1,182 s each on 16 vCPUs (AMD EPYC, Intel Xeon).", "optB88-vdW single point on a slab in our DFT code, with a search for lower electronic states, 2 runs (92 to 98 atoms): 63 to 213 s each on 16 vCPUs (AMD EPYC).", "RPBE single point on a slab in our DFT code, with a search for lower electronic states, 2 runs (92 to 98 atoms): 82 to 119 s each on 16 vCPUs (AMD EPYC, Intel Xeon).", "rev-vdW-DF2 force constants of an adsorbate by finite differences in our DFT code (98 atoms): 756 s on 16 vCPUs (AMD EPYC)."]}